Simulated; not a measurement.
{"formula": "Na2In2GeS6", "space_group": "Cc", "property": "relaxed structure and ground state", "method": {"name": "r²SCAN+D4", "program": "dft", "in_general": "The crystal is relaxed with density functional theory in a plane-wave PAW code, using r²SCAN+D4, with spin. That is r²SCAN, a meta-GGA functional, with the D4 correction for dispersion forces. DFT starts from a learned potential's guess (PET-MAD or PET-OMat) where that lies near the starting structure, and from the starting structure too where the guess goes far. A few collinear magnetic orders are tried wherever a moment survives, and the relaxation keeps the starting symmetry unless such an order lowers it. All this is at 0 K, for perfectly ordered crystals, without zero-point energy, spin–orbit coupling or a Hubbard U. D4 adds an attraction between pairs of atoms, whose strength goes by their elements, their numbers of neighbours and their estimated charges, and a term for triples. For many elements the pairs' strength can change abruptly with the number of neighbours, which put steps of up to 40 meV per atom in the energies of their measured crystals as we scaled the cells. Such steps turned up with Be, Na, Mg, K, Ca, Cr, Mn, Fe, Co, Ni, Rb, Sr, Tc, Ru, Pd, In, Sn, Cs, Ba, Eu, Re, Os, Tl and Pb, though seldom with some of them. Smaller ones, of up to about 7 meV per atom, also turned up with some of the other elements, most often Mo and W."}, "notes": ["The dispersion term of r²SCAN+D4 can change abruptly with an atom's number of neighbours. As we scaled measured crystals' cells, this put steps of up to 18 meV per atom in the energies of some with Na, and of up to 8 meV per atom in the energies of some with In. We didn't check this crystal or its elements' references for such a step. One could make its cell and energy wrong."], "values": {"volume_Å3_per_atom": 25.17, "density_g_per_cm3": 3.24, "formation_energy_eV_per_atom": -0.928, "band_gap_eV": 2.77, "least_direct_gap_eV": 2.77, "magnetic_order": "none"}, "structure": {"cell": {"a": 12.185, "b": 7.801, "c": 12.324, "beta": 109.02}, "sites": [["Na", "4a", 0, 0.0754, 0], ["Na", "4a", 0.2214, 0.302, 0.6689], ["In", "4a", 0.0401, 0.4179, 0.3139], ["In", "4a", 0.3559, 0.064, 0.0084], ["Ge", "4a", 0.2933, 0.2224, 0.2545], ["S", "4a", 0.0206, 0.2758, 0.4837], ["S", "4a", 0.217, 0.0026, 0.8115], ["S", "4a", 0.2185, 0.2491, 0.0667], ["S", "4a", 0.251, 0.4543, 0.339], ["S", "4a", 0.4182, 0.1963, 0.6269], ["S", "4a", 0.4846, 0.2277, 0.3036]], "relaxed_in": "r²SCAN+D4", "starting_structure": "a measured one from the Crystallography Open Database", "before_relaxation": {"space_group": "Cc", "cell": {"a": 12.165, "b": 7.821, "c": 12.236, "beta": 108.66}, "sites": [["Na", "4a", 0, 0.0716, 0], ["Na", "4a", 0.2191, 0.316, 0.6571], ["In", "4a", 0.0347, 0.4207, 0.3075], ["In", "4a", 0.3517, 0.0651, 0.0025], ["Ge", "4a", 0.2895, 0.2224, 0.2519], ["S", "4a", 0.0154, 0.2778, 0.4767], ["S", "4a", 0.2127, 0.0024, 0.807], ["S", "4a", 0.2176, 0.2513, 0.0634], ["S", "4a", 0.2451, 0.4546, 0.3344], ["S", "4a", 0.4148, 0.1922, 0.6213], ["S", "4a", 0.4804, 0.2276, 0.3013]]}}, "measured": ["Measured at an unlisted temperature: a = 12.165 Å, b = 7.821 Å, c = 12.236 Å and β = 108.66° (Yohannan and Vidyasagar, Journal of Solid State Chemistry, 2016; COD 1561503). The relaxed volume is 0.4% larger. In the measured cell, the relaxed fractional coordinates put every atom within 0.15 Å of its measured place."], "notes_on_the_results": {"notes": ["Relaxed Na₂In₂GeS₆: space group Cc, 22 atoms in the primitive cell, 25.17 Å³ per atom, 3.24 g/cm³", "Neighbours: Na1 has 5 S at 2.76 to 3.05 Å [distorted NaS₅ trigonal bipyramid]. Na2 has 4 S at 2.74 to 2.93 Å [NaS₄, with angles of 94 to 123°]. In1 and In2 have 4 S at 2.45 to 2.51 Å [InS₄ tetrahedron, angles 95 to 116°]. Ge has 4 S (1 at 2.20, 2 at 2.21 and 1 at 2.23 Å) [GeS₄ tetrahedron, angles 104 to 116°]. S1 and S5 have 2 In at 2.45 to 2.47 Å (101 to 103° apart) and 2 Na at 2.74 to 2.76 Å. S2, S3 and S6 have 1 Ge at 2.20 to 2.21 Å, 1 In at 2.49 to 2.51 Å (Ge–S–In 99 to 104°) and 1 Na at 2.82 to 2.93 Å. S4 has 1 Ge at 2.23 Å, 1 In at 2.50 Å and 2 Na at 2.77 and 3.05 Å. The shortest In–Ge distance is 3.58 Å, Na–Ge 3.61 Å, In–In 3.78 Å and Na–In 3.93 Å.", "DFT ends in this structure both from the starting structure and from a learned potential's guess.", "Formation energy: −0.928 eV per atom, from bcc Na (space group Im-3m), fcc In (space group Fm-3m, not its usual form), Ge (space group Fd-3m) and orthorhombic S₈ (space group Fddd).", "Magnetism: no moments survive from a start with parallel spins.", "Band gap (r²SCAN+D4): 2.77 eV, direct, at Γ."]}, "run_times": {"this_calculation": ["The learned potential PET-MAD, first guess at the structure, which DFT may not use (22 atoms): 15 s on 4 vCPUs (AMD EPYC).", "r²SCAN+D4 single point, 3 runs (22 atoms): from 8 s (24 k-points, spin-polarised) to 24 s (75 k-points) on 16 vCPUs, summing to 44 s.", "r²SCAN+D4 relaxation, 2 runs (22 atoms): 7 s (15 k-points, 5 steps) and 15 s (24 k-points, 9 steps) on 16 vCPUs (AMD EPYC).", "r²SCAN+D4 single point with band energies (22 atoms, 24 k-points, bands at 54 k-points): 14 s on 16 vCPUs (AMD EPYC).", "r²SCAN+D4 single point with band energies (22 atoms, 24 k-points, bands at 5 k-points): 23 s on 4 vCPUs (AMD EPYC).", "Together these used 24 vCPU-minutes."]}}